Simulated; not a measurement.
{"formula": "CsAuBr3", "space_group": "I4/mmm", "property": "relaxed structure and ground state", "method": {"name": "r²SCAN0", "program": "dft", "in_general": "The crystal is relaxed with density functional theory in a plane-wave PAW code, using r²SCAN0, a hybrid of r²SCAN with a quarter of exact exchange, with spin. DFT starts from a learned potential's guess (PET-MAD or PET-OMat) where that lies near the starting structure, and from the starting structure too where the guess goes far. A few collinear magnetic orders are tried wherever a moment survives, and the relaxation keeps the starting symmetry unless such an order lowers it. All this is at 0 K, for perfectly ordered crystals, without zero-point energy, spin–orbit coupling, a Hubbard U or long-range dispersion forces. Here r²SCAN relaxes each crystal first and searches its magnetic orders. r²SCAN0 then relaxes it again on a coarser k-mesh, and its energy is corrected to the usual mesh by the change that r²SCAN shows between the two. In HSE06, where we tested it, that leaves an error of about 2 meV per atom in an insulator, and up to 20 in a metal. Where both functionals give a crystal no moments and a gap of over 0.15 eV, and r²SCAN shows that the coarser mesh displaces its structure, that is corrected in the same way."}, "values": {"volume_Å3_per_atom": 35.5, "density_g_per_cm3": 5.33, "formation_energy_eV_per_atom": -1.077, "band_gap_eV": 2.15, "least_direct_gap_eV": 2.17, "magnetic_order": "none"}, "structure": {"cell": {"a": 7.859, "c": 11.498}, "sites": [["Cs", "4d", 0, 0.5, 0.25], ["Au", "2a", 0, 0, 0], ["Au", "2b", 0, 0, 0.5], ["Br", "4e", 0, 0, 0.2104], ["Br", "8h", 0.2797, 0.2797, 0]], "relaxed_in": "r²SCAN0", "starting_structure": "a calculated one from the Materials Project", "before_relaxation": {"space_group": "I4/mmm", "cell": {"a": 7.81, "c": 11.461}, "sites": [["Cs", "4d", 0, 0.5, 0.25], ["Au", "2a", 0, 0, 0], ["Au", "2b", 0, 0, 0.5], ["Br", "4e", 0, 0, 0.2131], ["Br", "8h", 0.2746, 0.2746, 0]]}}, "notes_on_the_results": {"notes": ["Relaxed CsAuBr₃: space group I4/mmm, 10 atoms in the primitive cell, 35.50 Å³ per atom, 5.33 g/cm³", "Neighbours: Cs has 12 Br (4 at 3.96 and 8 at 4.01 Å) [CsBr₁₂ cuboctahedron]. Au1 has 6 Br (2 at 2.42 and 4 at 3.11 Å, the nearest two 180° apart). Au2 has 6 Br (4 at 2.45 and 2 at 3.33 Å) [AuBr₄ square]. Br1 has 2 Au at 2.42 and 3.33 Å (180° apart) and 4 Cs at 3.96 Å. Br2 has 2 Au at 2.45 and 3.11 Å (180° apart) and 4 Cs at 4.01 Å.", "Formation energy: −1.077 eV per atom, from bcc Cs (space group Im-3m), fcc Au (space group Fm-3m) and solid Br₂ (space group Cmce).", "Magnetism: no moments.", "r²SCAN had relaxed the crystal to 34.99 Å³ per atom.", "Band gap (r²SCAN0): 2.15 eV, indirect, from a point near k = (0.43, 0, 0) to the zone-boundary point k = (0.5, 0, 0.5). At their nearest, the two edges' k-points lie 0.28 Å⁻¹ apart. The least direct gap is 2.17 eV, at a point near k = (0.47, 0, 0). On this structure r²SCAN's gap is 1.01 eV, from a point near k = (0.43, 0, 0) to a point near k = (0.5, 0, 0), and its least direct gap is 1.03 eV. Here k is in the reciprocal axes of the conventional cell."]}, "run_times": {"this_calculation": ["r²SCAN single point, 4 runs (10 atoms): from 5 s (3×3×3 k-mesh) to 10 s (128 k-points) on 4 vCPUs (AMD EPYC), summing to 31 s.", "r²SCAN relaxation (10 atoms, 3×3×3 k-mesh, 4 steps): 10 s on 4 vCPUs (AMD EPYC).", "r²SCAN0 relaxation (10 atoms, 3×3×3 k-mesh, 5 steps): 2.0 min on 16 vCPUs (AMD EPYC).", "r²SCAN single point with band energies, 4 runs (10 atoms, 3×3×3 k-mesh): from 6 s (bands at 12 k-points) to 9 s (bands at 36 k-points) on 4 vCPUs (AMD EPYC), summing to 32 s.", "r²SCAN0 single point with band energies (10 atoms, 75 k-points, bands at 4 k-points): 43 s on 16 vCPUs (AMD EPYC).", "Together these used 48 vCPU-minutes."]}}